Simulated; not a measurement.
{"formula": "CsFeIO6", "space_group": "P312", "property": "electric field gradients and quadrupole couplings", "method": {"name": "r²SCAN", "program": "dft", "known_error": "In our tests on 74 crystals, none a known magnet or with a U, 83 quadrupole couplings lay typically 10% from the measured ones, but small ones can be far off, and in four salts with nearly degenerate d orbitals Fe's Mössbauer splittings were mostly 1.6 to 3 times too large."}, "notes": ["The gradients are for atoms at rest. Vzz is the tensor's principal value of largest size. A coupling is the size of eQVzz/h, for the isotope's tabulated quadrupole moment Q (Stone, IAEA, INDC(NDS)-0833, 2021).", "Spin–orbit coupling is left out, which can move the gradients at and beside I. In our tests it moved some heavy elements' by next to nothing, and Bi's in Bi₂Se₃ by over half.", "The remaining notes are on the crystal's structure and ground state.", "r²SCAN can choose the wrong magnetic order, or give one to a crystal that really has none."], "caution": "Some of these results are doubtful; see the notes after them.", "structure": {"cell": {"a": 5.064, "c": 6.829}, "sites": [["Cs", "1a", 0, 0, 0], ["Fe", "1d", "1/3", "2/3", 0.5], ["I", "1f", "2/3", "1/3", 0.5], ["O", "6l", 0.3882, 0.0021, 0.6571]], "relaxed_in": "r²SCAN", "starting_structure": "a calculated one from the Alexandria database"}, "values": {"sites": {"Cs": {"Vzz_1e21_V_per_m2": -16.3, "asymmetry": 0.01, "isotope": "133Cs", "quadrupole_coupling_size_MHz": 1.35, "highest_NQR_line_MHz": 0.289}, "Fe": {"Vzz_1e21_V_per_m2": -14.1, "asymmetry": 0.05}, "I": {"Vzz_1e21_V_per_m2": -4.76, "asymmetry": 0.99, "isotope": "127I", "quadrupole_coupling_size_MHz": 79.1, "highest_NQR_line_MHz": 21.0}, "O": {"Vzz_1e21_V_per_m2": 12.9, "asymmetry": 0.39, "isotope": "17O", "quadrupole_coupling_size_MHz": 7.98, "highest_NQR_line_MHz": 2.33}}}, "ground_state": {"method": "r²SCAN", "program": "dft", "energy_above_hull_meV_per_atom": 39, "magnetic_order": "antiferromagnetic"}, "notes_on_the_results": {"notes": ["The gradients are those of the magnetic state, whose order, uneven filling of the orbitals or slight distortion can give a site a gradient or an asymmetry that the structure's symmetry forbids. Where it makes a site's atoms differ, the largest is given. Vzz runs from ±3.13 to 4.76 at I, from −16.3 to −14.9 at Cs, from −14.1 to +4.8 at Fe and from +10.5 to +12.9 at O. An NQR line leaves out the hyperfine field of that order, which would split it.", "Where the asymmetry is near 1, Vzz's sign and axis say little.", "The remaining notes are on the crystal's structure and ground state.", "In its magnetic order, a distortion strains the crystal by up to 1.0% and shifts atoms by up to 0.08 Å, which is averaged out in the structure that is given.", "The ground state's band edges weren't searched for again with spin–orbit coupling, so its gap with that may be too wide.", "Without a U, the gap in r²SCAN of a compound with moments on an open d shell can be several times too narrow."]}, "run_times": {"this_property": ["r²SCAN single point with electric field gradients (36 atoms, 192 k-points, spin-polarised): 12 min on 32 vCPUs (Intel Xeon).", "r²SCAN single point with electric field gradients (36 atoms, 192 k-points, spin-polarised): 20 min on 16 vCPUs (Intel Xeon).", "r²SCAN single point (36 atoms, 192 k-points, spin-polarised): 16 min on 32 vCPUs (Intel Xeon).", "Together these used 20 vCPU-hours."]}}